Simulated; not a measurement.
{"formula": "Pr3RuO7", "space_group": "Amm2", "property": "Bader charges", "method": {"name": "r²SCAN, with Bader's analysis of the density", "program": "our DFT code", "known_error": "In our tests on ten compounds of lanthanides with 4f in the core, our DFT code's charge on the lanthanide was 0.03 to 0.08 e higher than VASP's, and no other element's differed by more."}, "notes": ["Sites are numbered by element in the order of the structure's list, and are given only where an element's atoms differ by 0.05 e or more.", "A Bader charge is not an oxidation state: in a salt it's usually smaller, and in an alloy it also counts how the atoms share the space.", "Our own script averages the atoms' charges, and gives any maximum of the density on a bond between two like atoms of a non-metal or metalloid to those atoms.", "The remaining notes are on the crystal's structure and ground state.", "Pr is calculated as trivalent, with its 4f electrons held in the core, so their moment and levels are left out. Its PAW file is pslibrary's, regenerated with an added f projector that was set by agreement with VASP.", "Pr's filled 4f level can really lie above the anions' bands, and narrow the gap greatly.", "r²SCAN can choose the wrong magnetic order, or give one to a crystal that really has none."], "caution": "The crystal's structure or ground state is in some doubt; see the notes after the results.", "structure": {"cell": {"a": 7.563, "b": 11.047, "c": 7.537}, "sites": [["Pr", "4c", 0.2476, 0, 0], ["Pr", "4d", 0, 0.2177, 0.3402], ["Pr", "4e", 0.5, 0.2241, 0.7189], ["Ru", "4c", 0.2515, 0, 0.533], ["O", "2a", 0, 0, 0.4578], ["O", "2b", 0.5, 0, 0.6184], ["O", "4d", 0, 0.1329, 0.058], ["O", "4e", 0.5, 0.1306, 0], ["O", "8f", 0.2107, 0.124, 0.7196], ["O", "8f", 0.2938, 0.1259, 0.3618]], "relaxed_in": "r²SCAN", "starting_structure": "a measured one from the Crystallography Open Database"}, "values": {"mean_charges_e": {"Pr": 2.22, "Ru": 2.11, "O": -1.25}, "charges_of_unlike_sites_e": {"O1": -1.12, "O2": -1.11, "O3": -1.43, "O4": -1.42, "O5": -1.24, "O6": -1.17}, "mean_basin_volumes_Å3": {"Pr": 17.0, "Ru": 9.9, "O": 13.8}}, "ground_state": {"method": "r²SCAN", "program": "our DFT code", "energy_above_hull_meV_per_atom": 0, "magnetic_order_without_4f_moments": "antiferromagnetic"}, "notes_on_the_results": {"notes": ["The remaining notes are on the crystal's structure and ground state.", "The crystal's relaxation began in space group Cmcm with 22 atoms in the primitive cell, and didn't keep that symmetry.", "The pattern of the opposed spins is in doubt, since the order that was lowest in rougher runs seems to lack a change of structure by which the ground state gained.", "Without a U, the gap in r²SCAN of a compound with moments on an open d shell can be several times too narrow.", "The ground state leaves out spin–orbit coupling, which is strong on Ru, and can change or remove the moments, and with them the order and any gap."]}, "run_times": {"this_property": ["Our DFT code, r²SCAN single point with Bader charges (44 atoms, 96 k-points, spin-polarised): 3.5 min on 16 vCPUs (AMD EPYC)."]}}